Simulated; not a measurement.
{"formula": "BaAlRuO6", "space_group": "P312", "property": "Mössbauer parameters", "of": {"nucleus": "99Ru"}, "method": {"name": "r²SCAN", "program": "dft", "known_error": "In our tests its isomer shifts missed 11 measured ones by 0.06 mm/s on average, of a range of 1.9."}, "notes": ["The parameters are for atoms at rest. Velocities are for the γ ray of 89.4 keV. The coupling is eQVzz, for the excited level's tabulated quadrupole moment Q of +231 mb (Stone, IAEA, INDC(NDS)-0833, 2021).", "The hyperfine field rests on the calculated magnetic order, leaves out its orbital and dipolar parts, which can be as large, and isn't given as a value. In our tests on two oxides, with parallel spins, it was 0.9 and 2.9 times the measured one.", "The isomer shift is against Ru metal, from the density at the nucleus by a straight line that is fitted to the measured shifts of 11 sites. Four of those are complex ions, which we calculated in salts of our own choice. We haven't compared this nucleus's calculated couplings with measured ones.", "The gradients are those of the magnetic state, whose order, uneven filling of the orbitals or slight distortion can give a site a gradient or an asymmetry that the structure's symmetry forbids.", "The gradient at Ru depends on how its open d shell is filled, which spin–orbit coupling, left out here, can change. In our tests on four salts of Fe with nearly degenerate d orbitals, the splittings were mostly 1.6 to 3 times too large.", "The remaining notes are on the crystal's structure and ground state.", "r²SCAN can choose the wrong magnetic order, or give one to a crystal that really has none."], "caution": "The crystal's structure or ground state is in some doubt; see the notes after the results.", "structure": {"cell": {"a": 5.073, "c": 5.644}, "sites": [["Ba", "1a", 0, 0, 0], ["Al", "1d", "1/3", "2/3", 0.5], ["Ru", "1f", "2/3", "1/3", 0.5], ["O", "6l", 0.411, 0.0017, 0.6932]], "relaxed_in": "r²SCAN", "starting_structure": "a calculated one from the Alexandria database"}, "values": {"sites": {"Ru": {"isomer_shift_mm_per_s": 0.55, "quadrupole_coupling_mm_per_s": -1.62, "Vzz_1e21_V_per_m2": -20.9, "asymmetry": 0.03, "Vzz_axis": "along c", "contact_hyperfine_field_T": null}}}, "ground_state": {"method": "r²SCAN", "program": "dft", "energy_above_hull_meV_per_atom": 95, "magnetic_order": "antiferromagnetic"}, "notes_on_the_results": {"notes": ["At Ru the calculation gives a contact hyperfine field of size 16.9 T.", "By Löwdin's projections, Ru's d orbitals hold 5.82 electrons, and dxy + dx²−y² − (dxz + dyz)/2 − dz² is −0.21, with z along the axis of Vzz. These counts move charge from anions to cations, so they compare only between sites with like neighbours, and to about 0.03 electron. A positive imbalance makes Vzz more positive, but uneven p orbitals, which aren't counted, often outweigh it.", "The remaining notes are on the crystal's structure and ground state.", "Without a U, the gap in r²SCAN of a compound with moments on an open d shell can be several times too narrow.", "The ground state leaves out spin–orbit coupling, which is strong on Ru, and can change or remove the moments, and with them the order and any gap."]}, "run_times": {"this_property": ["r²SCAN single point with electric field gradients (18 atoms, 256 k-points, spin-polarised): 36 s on 16 vCPUs (AMD EPYC).", "r²SCAN single point (18 atoms, 256 k-points, spin-polarised): 45 s on 16 vCPUs (AMD EPYC).", "Together these used 22 vCPU-minutes."]}}